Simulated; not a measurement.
{"material": "amorphous Zr₀.₈Si₀.₂O₁.₇₁N₀.₁₉ on 4H-SiC", "family": "amorphous insulators on GaN and silicon carbide", "design": {"channel": "4H-SiC", "host": "Zr", "guest": "Si", "share": 0.2, "nitrogen": 0.1}, "what": "one periodic stack of amorphous Zr₀.₈Si₀.₂O₁.₇₁N₀.₁₉ and 4H-SiC(0001), with two interfaces", "formula": "Zr28C120H24N8O70Si127", "method": "Quenched from the melt with the learned potential PET-MAD, and partly relaxed in r²SCAN with the channel's inner planes held. The barriers use this stack's line-up, HSE06 edges for the channel, and dielectric-dependent PBE0 edges for the vibrating glass. The channel is two mirrored halves, whose backs are capped with hydrogen and face each other across a gap.", "check_against_measurements": {"summary": "Barriers for holes were compared with 18 photoemission values from three groups, mostly of simple oxides on GaN. A change of insulator within one group's values was 0.63 eV off, against 1.03 eV for predicting no change, but among the metal oxides alone it was hardly better than predicting no change. Barriers for electrons failed the same check (1.6 eV off, no better than no change), and oxynitrides, the interface's own dipole and the other properties are unchecked.", "properties": {"barrier for holes": {"bar": "missed, with an error in a change of 0.63 eV, where 0.5 was allowed and predicting no change gives 1.03", "least_change_taken_as_resolved": "0.65 eV"}}, "failed": {"barrier for electrons": "an error in a change of 1.63 eV, against a bar of 0.50 and 1.60 for predicting no change"}}, "known_limit": "Against 12 measured cases on GaN and SiC, ten of this method's conduction edges were within about 0.8 eV, as often high as low. MgO's was about 3 eV too low, and that of an oxide of Al and Ti 1.5 eV too high. So a change in the barrier for electrons between insulators was no better than predicting none.", "caveats": ["By our own rule, a cell is partly crystallised if its cations' strongest Bragg peak is over half a perfect crystal's. Glassy ones have 0.15 to 0.4 of it, and some lie between.", "The hybrid's gaps of these glasses can miss those of real films by about 2 eV either way. Silica's is 9.9 eV against a measured 8.9 (Afanas'ev and Stesmans, 2000), and MgO's barriers on GaN are 2.3 eV for holes and 0.1 for electrons, against a measured 1.2 and 2.8 (Supardan and colleagues, 2019)."], "quench_ps": 13.8, "partly_crystallised": false, "strongest_bragg_peak_of_the_cations": 0.212, "barriers_ev": {"electrons": 0.549, "holes": 1.498}, "r2scan_gap_at_one_k_point_ev": 2.615, "largest_force_left_ev_angstrom": 0.114, "structure_from_learned_potential": {"lattice_angstrom": [[9.228, 5.328, 0.0], [-9.228, 5.328, 0.0], [0.0, 0.0, 44.659]], "sites_fractional": [["Si", 0.0036, 0.5061, 0.6133], ["Si", 0.1678, 0.8431, 0.6145], ["Si", 0.999, 0.006, 0.611], ["Si", 0.1685, 0.3435, 0.6151], ["Si", 0.3344, 0.6792, 0.6148], ["Si", 0.3357, 0.173, 0.6141], ["Si", 0.4991, 0.5039, 0.6151], ["Si", 0.6672, 0.8386, 0.6109], ["Si", 0.5017, 0.008, 0.6123], ["Si", 0.6699, 0.3431, 0.6166], ["Si", 0.8331, 0.673, 0.6129], ["Si", 0.8335, 0.1719, 0.6128], ["C", 0.1668, 0.674, 0.5996], ["C", 0.3341, 0.0072, 0.5989], ["C", 0.1694, 0.1753, 0.6002], ["C", 0.3353, 0.5088, 0.601], ["C", 0.5012, 0.8402, 0.5989], ["C", 0.5025, 0.3391, 0.601], ["C", 0.6658, 0.6687, 0.5989], ["C", 0.8327, 0.0058, 0.5982], ["C", 0.6682, 0.1762, 0.6004], ["C", 0.8351, 0.5059, 0.6007], ["C", 0.9996, 0.8372, 0.5994], ["C", 0.0014, 0.3384, 0.5997], ["Si", 0.1668, 0.668, 0.5575], ["Si", 0.3332, 0.0011, 0.5572], ["Si", 0.1677, 0.1688, 0.5575], ["Si", 0.3337, 0.5017, 0.558], ["Si", 0.4995, 0.8339, 0.557], ["Si", 0.5006, 0.3342, 0.558], ["Si", 0.6661, 0.6661, 0.5569], ["Si", 0.833, 0.0011, 0.5565], ["Si", 0.6666, 0.1688, 0.5576], ["Si", 0.8333, 0.5008, 0.5577], ["Si", 0.0, 0.8332, 0.5571], ["Si", 0.0007, 0.3343, 0.5574], ["C", 0.1667, 0.5, 0.5433], ["C", 0.3333, 0.8333, 0.5433], ["C", 0.1667, 1.0, 0.5433], ["C", 0.3333, 0.3333, 0.5433], ["C", 0.5, 0.6667, 0.5433], ["C", 0.5, 0.1667, 0.5433], ["C", 0.6667, 0.5, 0.5433], ["C", 0.8333, 0.8333, 0.5433], ["C", 0.6667, 1.0, 0.5433], ["C", 0.8333, 0.3333, 0.5433], ["C", 0.0, 0.6667, 0.5433], ["C", 0.0, 0.1667, 0.5433], ["Si", 0.1667, 0.5, 0.5009], ["Si", 0.3333, 0.8333, 0.5009], ["Si", 0.1667, 1.0, 0.5009], ["Si", 0.3333, 0.3333, 0.5009], ["Si", 0.5, 0.6667, 0.5009], ["Si", 0.5, 0.1667, 0.5009], ["Si", 0.6667, 0.5, 0.5009], ["Si", 0.8333, 0.8333, 0.5009], ["Si", 0.6667, 1.0, 0.5009], ["Si", 0.8333, 0.3333, 0.5009], ["Si", 0.0, 0.6667, 0.5009], ["Si", 0.0, 0.1667, 0.5009], ["C", 0.1667, 0.6667, 0.4867], ["C", 0.3333, 0.0, 0.4867], ["C", 0.1667, 0.1667, 0.4867], ["C", 0.3333, 0.5, 0.4867], ["C", 0.5, 0.8333, 0.4867], ["C", 0.5, 0.3333, 0.4867], ["C", 0.6667, 0.6667, 0.4867], ["C", 0.8333, 0.0, 0.4867], ["C", 0.6667, 0.1667, 0.4867], ["C", 0.8333, 0.5, 0.4867], ["C", 0.0, 0.8333, 0.4867], ["C", 0.0, 0.3333, 0.4867], ["Si", 0.1667, 0.6667, 0.4445], ["Si", 0.3333, 0.0, 0.4445], ["Si", 0.1667, 0.1667, 0.4445], ["Si", 0.3333, 0.5, 0.4445], ["Si", 0.5, 0.8333, 0.4445], ["Si", 0.5, 0.3333, 0.4445], ["Si", 0.6667, 0.6667, 0.4445], ["Si", 0.8333, 0.0, 0.4445], ["Si", 0.6667, 0.1667, 0.4445], ["Si", 0.8333, 0.5, 0.4445], ["Si", 0.0, 0.8333, 0.4445], ["Si", 0.0, 0.3333, 0.4445], ["C", 1.0, 0.5, 0.4305], ["C", 0.1667, 0.8333, 0.4305], ["C", 0.0, 0.0, 0.4305], ["C", 0.1667, 0.3333, 0.4305], ["C", 0.3333, 0.6667, 0.4305], ["C", 0.3333, 0.1667, 0.4305], ["C", 0.5, 0.5, 0.4305], ["C", 0.6667, 0.8333, 0.4305], ["C", 0.5, 1.0, 0.4305], ["C", 0.6667, 0.3333, 0.4305], ["C", 0.8333, 0.6667, 0.4305], ["C", 0.8333, 0.1667, 0.4305], ["Si", 1.0, 0.5, 0.3881], ["Si", 0.1667, 0.8333, 0.3881], ["Si", 0.0, 0.0, 0.3881], ["Si", 0.1667, 0.3333, 0.3881], ["Si", 0.3333, 0.6667, 0.3881], ["Si", 0.3333, 0.1667, 0.3881], ["Si", 0.5, 0.5, 0.3881], ["Si", 0.6667, 0.8333, 0.3881], ["Si", 0.5, 1.0, 0.3881], ["Si", 0.6667, 0.3333, 0.3881], ["Si", 0.8333, 0.6667, 0.3881], ["Si", 0.8333, 0.1667, 0.3881], ["C", 0.1667, 0.6667, 0.374], ["C", 0.3333, 0.0, 0.374], ["C", 0.1667, 0.1667, 0.374], ["C", 0.3333, 0.5, 0.374], ["C", 0.5, 0.8333, 0.374], ["C", 0.5, 0.3333, 0.374], ["C", 0.6667, 0.6667, 0.374], ["C", 0.8333, 0.0, 0.374], ["C", 0.6667, 0.1667, 0.374], ["C", 0.8333, 0.5, 0.374], ["C", 0.0, 0.8333, 0.374], ["C", 0.0, 0.3333, 0.374], ["H", 0.1667, 0.6667, 0.35], ["H", 0.3333, 0.0, 0.35], ["H", 0.1667, 0.1667, 0.35], ["H", 0.3333, 0.5, 0.35], ["H", 0.5, 0.8333, 0.35], ["H", 0.5, 0.3333, 0.35], ["H", 0.6667, 0.6667, 0.35], ["H", 0.8333, 0.0, 0.35], ["H", 0.6667, 0.1667, 0.35], ["H", 0.8333, 0.5, 0.35], ["H", 0.0, 0.8333, 0.35], ["H", 0.0, 0.3333, 0.35], ["Si", 0.9975, 0.498, 0.9995], ["Si", 0.1702, 0.8357, 0.9995], ["Si", 0.0021, 0.0019, 0.9991], ["Si", 0.1671, 0.3366, 0.002], ["Si", 0.3372, 0.6648, 0.0009], ["Si", 0.335, 0.1678, 0.9998], ["Si", 0.5014, 0.4999, 0.0002], ["Si", 0.6717, 0.8362, 0.9998], ["Si", 0.5005, 0.9967, 0.9989], ["Si", 0.6671, 0.3346, 0.9995], ["Si", 0.8331, 0.6647, 0.9998], ["Si", 0.8343, 0.168, 0.0002], ["C", 0.1678, 0.6661, 0.013], ["C", 0.3359, 0.001, 0.0136], ["C", 0.1671, 0.1672, 0.0137], ["C", 0.3358, 0.4999, 0.0151], ["C", 0.503, 0.8327, 0.0141], ["C", 0.5008, 0.3335, 0.0139], ["C", 0.6684, 0.6677, 0.0136], ["C", 0.8369, 0.0025, 0.0139], ["C", 0.6662, 0.166, 0.0131], ["C", 0.8338, 0.5005, 0.0142], ["C", 0.0011, 0.8339, 0.0129], ["C", 0.9989, 0.3339, 0.0146], ["Si", 0.1667, 0.6666, 0.056], ["Si", 0.334, 0.0002, 0.0561], ["Si", 0.1664, 0.1663, 0.0563], ["Si", 0.334, 0.5002, 0.0569], ["Si", 0.5007, 0.8333, 0.0563], ["Si", 0.5001, 0.3333, 0.0562], ["Si", 0.6669, 0.6668, 0.0562], ["Si", 0.8342, 0.0005, 0.0563], ["Si", 0.6663, 0.1664, 0.0559], ["Si", 0.8334, 0.5002, 0.0563], ["Si", 0.0001, 0.8335, 0.0559], ["Si", 0.9994, 0.3334, 0.0567], ["C", 0.1667, 0.5, 0.0704], ["C", 0.3333, 0.8333, 0.0704], ["C", 0.1667, 1.0, 0.0704], ["C", 0.3333, 0.3333, 0.0704], ["C", 0.5, 0.6667, 0.0704], ["C", 0.5, 0.1667, 0.0704], ["C", 0.6667, 0.5, 0.0704], ["C", 0.8333, 0.8333, 0.0704], ["C", 0.6667, 1.0, 0.0704], ["C", 0.8333, 0.3333, 0.0704], ["C", 0.0, 0.6667, 0.0704], ["C", 0.0, 0.1667, 0.0704], ["Si", 0.1667, 0.5, 0.1128], ["Si", 0.3333, 0.8333, 0.1128], ["Si", 0.1667, 1.0, 0.1128], ["Si", 0.3333, 0.3333, 0.1128], ["Si", 0.5, 0.6667, 0.1128], ["Si", 0.5, 0.1667, 0.1128], ["Si", 0.6667, 0.5, 0.1128], ["Si", 0.8333, 0.8333, 0.1128], ["Si", 0.6667, 1.0, 0.1128], ["Si", 0.8333, 0.3333, 0.1128], ["Si", 0.0, 0.6667, 0.1128], ["Si", 0.0, 0.1667, 0.1128], ["C", 0.1667, 0.6667, 0.1269], ["C", 0.3333, 0.0, 0.1269], ["C", 0.1667, 0.1667, 0.1269], ["C", 0.3333, 0.5, 0.1269], ["C", 0.5, 0.8333, 0.1269], ["C", 0.5, 0.3333, 0.1269], ["C", 0.6667, 0.6667, 0.1269], ["C", 0.8333, 0.0, 0.1269], ["C", 0.6667, 0.1667, 0.1269], ["C", 0.8333, 0.5, 0.1269], ["C", 0.0, 0.8333, 0.1269], ["C", 0.0, 0.3333, 0.1269], ["Si", 0.1667, 0.6667, 0.1691], ["Si", 0.3333, 0.0, 0.1691], ["Si", 0.1667, 0.1667, 0.1691], ["Si", 0.3333, 0.5, 0.1691], ["Si", 0.5, 0.8333, 0.1691], ["Si", 0.5, 0.3333, 0.1691], ["Si", 0.6667, 0.6667, 0.1691], ["Si", 0.8333, 0.0, 0.1691], ["Si", 0.6667, 0.1667, 0.1691], ["Si", 0.8333, 0.5, 0.1691], ["Si", 0.0, 0.8333, 0.1691], ["Si", 0.0, 0.3333, 0.1691], ["C", 1.0, 0.5, 0.1831], ["C", 0.1667, 0.8333, 0.1831], ["C", 0.0, 0.0, 0.1831], ["C", 0.1667, 0.3333, 0.1831], ["C", 0.3333, 0.6667, 0.1831], ["C", 0.3333, 0.1667, 0.1831], ["C", 0.5, 0.5, 0.1831], ["C", 0.6667, 0.8333, 0.1831], ["C", 0.5, 1.0, 0.1831], ["C", 0.6667, 0.3333, 0.1831], ["C", 0.8333, 0.6667, 0.1831], ["C", 0.8333, 0.1667, 0.1831], ["Si", 1.0, 0.5, 0.2255], ["Si", 0.1667, 0.8333, 0.2255], ["Si", 0.0, 0.0, 0.2255], ["Si", 0.1667, 0.3333, 0.2255], ["Si", 0.3333, 0.6667, 0.2255], ["Si", 0.3333, 0.1667, 0.2255], ["Si", 0.5, 0.5, 0.2255], ["Si", 0.6667, 0.8333, 0.2255], ["Si", 0.5, 1.0, 0.2255], ["Si", 0.6667, 0.3333, 0.2255], ["Si", 0.8333, 0.6667, 0.2255], ["Si", 0.8333, 0.1667, 0.2255], ["C", 0.1667, 0.6667, 0.2396], ["C", 0.3333, 0.0, 0.2396], ["C", 0.1667, 0.1667, 0.2396], ["C", 0.3333, 0.5, 0.2396], ["C", 0.5, 0.8333, 0.2396], ["C", 0.5, 0.3333, 0.2396], ["C", 0.6667, 0.6667, 0.2396], ["C", 0.8333, 0.0, 0.2396], ["C", 0.6667, 0.1667, 0.2396], ["C", 0.8333, 0.5, 0.2396], ["C", 0.0, 0.8333, 0.2396], ["C", 0.0, 0.3333, 0.2396], ["H", 0.1667, 0.6667, 0.2636], ["H", 0.3333, 0.0, 0.2636], ["H", 0.1667, 0.1667, 0.2636], ["H", 0.3333, 0.5, 0.2636], ["H", 0.5, 0.8333, 0.2636], ["H", 0.5, 0.3333, 0.2636], ["H", 0.6667, 0.6667, 0.2636], ["H", 0.8333, 0.0, 0.2636], ["H", 0.6667, 0.1667, 0.2636], ["H", 0.8333, 0.5, 0.2636], ["H", 0.0, 0.8333, 0.2636], ["H", 0.0, 0.3333, 0.2636], ["O", 0.1201, 0.7322, 0.904], ["O", 0.888, 0.1497, 0.9059], ["O", 0.8285, 0.1686, 0.6492], ["Zr", 0.795, 0.479, 0.9306], ["O", 0.7479, 0.6505, 0.7702], ["O", 0.5482, 0.2647, 0.7175], ["O", 0.6728, 0.3481, 0.9634], ["Zr", 0.5146, 0.066, 0.7307], ["N", 0.3634, 0.9127, 0.702], ["O", 0.4642, 0.8563, 0.9117], ["O", 0.9215, 0.424, 0.9086], ["O", 0.062, 0.5148, 0.8046], ["Zr", 0.8026, 0.7412, 0.8196], ["O", 0.6026, 0.6822, 0.8445], ["O", 0.1823, 0.8429, 0.9628], ["O", 0.0752, 0.6047, 0.7037], ["O", 0.0044, 0.5043, 0.6505], ["N", 0.3267, 0.7055, 0.6528], ["O", 0.9244, 0.9839, 0.7552], ["Zr", 0.127, 0.0142, 0.6778], ["O", 0.0039, 0.9989, 0.9612], ["Zr", 0.0021, 0.3216, 0.9335], ["Zr", 0.5337, 0.7862, 0.873], ["O", 0.7886, 0.5689, 0.7185], ["O", 0.2504, 0.206, 0.7026], ["Zr", 0.2223, 0.103, 0.8509], ["Si", 0.1059, 0.6793, 0.7959], ["O", 0.9085, 0.8133, 0.8567], ["O", 0.6242, 0.401, 0.8984], ["Si", 0.0051, 0.773, 0.8812], ["Zr", 0.585, 0.1467, 0.8113], ["O", 0.3018, 0.0049, 0.7539], ["Zr", 0.5657, 0.4927, 0.865], ["O", 0.6394, 0.1591, 0.9131], ["Zr", 0.8254, 0.7889, 0.7344], ["O", 0.7081, 0.5221, 0.8303], ["Zr", 0.8607, 0.1772, 0.6919], ["O", 0.966, 0.6912, 0.805], ["Zr", 0.3512, 0.4881, 0.9335], ["O", 0.7814, 0.9095, 0.807], ["O", 0.8391, 0.3515, 0.7084], ["O", 0.1997, 0.5417, 0.9174], ["Zr", 0.7741, 0.033, 0.7766], ["O", 0.499, 0.9753, 0.9626], ["Zr", 0.8668, 0.4588, 0.8266], ["O", 0.0545, 0.1318, 0.8523], ["Zr", 0.45, 0.3311, 0.6867], ["O", 0.2548, 0.8115, 0.8079], ["O", 0.3393, 0.1826, 0.6515], ["Zr", 0.173, 0.8104, 0.726], ["O", 0.1112, 0.6602, 0.7596], ["O", 0.8372, 0.1692, 0.9628], ["O", 0.6132, 0.7741, 0.7459], ["Si", 0.3128, 0.1333, 0.7767], ["O", 0.6895, 0.0583, 0.7173], ["O", 0.1991, 0.2879, 0.9153], ["O", 0.7097, 0.8541, 0.9074], ["Zr", 0.198, 0.5278, 0.6807], ["Zr", 0.963, 0.4291, 0.749], ["Si", 0.2977, 0.859, 0.8435], ["O", 0.9489, 0.237, 0.7606], ["O", 0.4994, 0.4847, 0.725], ["Zr", 0.8459, 0.8245, 0.9322], ["O", 0.47, 0.571, 0.8962], ["O", 0.9714, 0.6125, 0.8606], ["O", 0.6683, 0.99, 0.8621], ["O", 0.3651, 0.62, 0.7105], ["Zr", 0.6539, 0.4439, 0.7546], ["N", 0.7931, 0.394, 0.7746], ["Zr", 0.1154, 0.5593, 0.8769], ["O", 0.4903, 0.0003, 0.6488], ["Zr", 0.0879, 0.1852, 0.736], ["O", 0.4941, 0.5004, 0.9635], ["O", 0.228, 0.0706, 0.8074], ["O", 0.6718, 0.8234, 0.6474], ["O", 0.323, 0.1104, 0.8965], ["O", 0.6853, 0.2838, 0.8467], ["Si", 0.3422, 0.8689, 0.6647], ["O", 0.8505, 0.6684, 0.9051], ["O", 0.1654, 0.3512, 0.9656], ["O", 0.9942, 0.0017, 0.647], ["Si", 0.5186, 0.6486, 0.722], ["O", 0.3261, 0.1668, 0.9633], ["Zr", 0.8794, 0.1484, 0.8581], ["O", 0.1648, 0.8815, 0.8584], ["O", 0.2535, 0.2316, 0.7625], ["O", 0.4915, 0.2405, 0.7816], ["O", 0.4106, 0.3023, 0.8524], ["O", 0.3415, 0.6562, 0.9637], ["Zr", 0.6676, 0.005, 0.931], ["O", 0.5749, 0.0267, 0.773], ["O", 0.8279, 0.6599, 0.9623], ["N", 0.187, 0.8704, 0.6527], ["Zr", 0.8625, 0.5129, 0.682], ["O", 0.789, 0.1622, 0.8126], ["N", 0.3154, 0.7228, 0.8591], ["Zr", 0.2785, 0.7697, 0.9346], ["O", 0.6838, 0.3661, 0.654], ["O", 0.1728, 0.367, 0.6516], ["Si", 0.6618, 0.6797, 0.6621], ["O", 0.6659, 0.7194, 0.6975], ["O", 0.9786, 0.3683, 0.8545], ["Zr", 0.1912, 0.1054, 0.9291], ["O", 0.0762, 0.3486, 0.7123], ["N", 0.0284, 0.8601, 0.7121], ["O", 0.6943, 0.8531, 0.9632], ["N", 0.5158, 0.5151, 0.6546], ["O", 0.9635, 0.0681, 0.6999], ["N", 0.4337, 0.0352, 0.8435], ["Zr", 0.5337, 0.185, 0.8817], ["O", 0.8124, 0.6715, 0.6518], ["O", 0.0364, 0.924, 0.9059], ["O", 0.9814, 0.4835, 0.9628]]}, "structure_after_r2scan": {"lattice_angstrom": [[9.228, 5.328, 0.0], [-9.228, 5.328, 0.0], [0.0, 0.0, 44.659]], "sites_fractional": [["Si", 0.0022, 0.502, 0.6133], ["Si", 0.1674, 0.8391, 0.6145], ["Si", 0.9983, 0.0023, 0.6113], ["Si", 0.1668, 0.339, 0.6149], ["Si", 0.333, 0.6745, 0.6148], ["Si", 0.3346, 0.169, 0.6138], ["Si", 0.4973, 0.4996, 0.6153], ["Si", 0.6662, 0.8351, 0.6114], ["Si", 0.5008, 0.0038, 0.6124], ["Si", 0.6684, 0.3386, 0.6166], ["Si", 0.8325, 0.6697, 0.613], ["Si", 0.8326, 0.1681, 0.6131], ["C", 0.1657, 0.6703, 0.5996], ["C", 0.3338, 0.0038, 0.5989], ["C", 0.1682, 0.1716, 0.6002], ["C", 0.334, 0.505, 0.6009], ["C", 0.5007, 0.8367, 0.599], ["C", 0.5014, 0.3358, 0.6009], ["C", 0.665, 0.6658, 0.5991], ["C", 0.8319, 0.0023, 0.5986], ["C", 0.6673, 0.1723, 0.6005], ["C", 0.834, 0.5028, 0.6008], ["C", 0.999, 0.8342, 0.5995], ["C", 1.0, 0.3347, 0.5996], ["Si", 0.1665, 0.6674, 0.5575], ["Si", 0.3332, 0.0006, 0.5572], ["Si", 0.1674, 0.1682, 0.5575], ["Si", 0.3336, 0.5011, 0.558], ["Si", 0.4996, 0.8334, 0.5571], ["Si", 0.5005, 0.3336, 0.5579], ["Si", 0.6659, 0.6657, 0.557], ["Si", 0.8328, 0.0005, 0.5567], ["Si", 0.6665, 0.1681, 0.5577], ["Si", 0.8332, 0.5002, 0.5577], ["Si", 1.0, 0.8326, 0.5572], ["Si", 0.0004, 0.3335, 0.5574], ["C", 0.1667, 0.5, 0.5433], ["C", 0.3333, 0.8333, 0.5433], ["C", 0.1667, 1.0, 0.5433], ["C", 0.3333, 0.3333, 0.5433], ["C", 0.5, 0.6667, 0.5433], ["C", 0.5, 0.1667, 0.5433], ["C", 0.6667, 0.5, 0.5433], ["C", 0.8333, 0.8333, 0.5433], ["C", 0.6667, 1.0, 0.5433], ["C", 0.8333, 0.3333, 0.5433], ["C", 0.0, 0.6667, 0.5433], ["C", 0.0, 0.1667, 0.5433], ["Si", 0.1667, 0.5, 0.5009], ["Si", 0.3333, 0.8333, 0.5009], ["Si", 0.1667, 1.0, 0.5009], ["Si", 0.3333, 0.3333, 0.5009], ["Si", 0.5, 0.6667, 0.5009], ["Si", 0.5, 0.1667, 0.5009], ["Si", 0.6667, 0.5, 0.5009], ["Si", 0.8333, 0.8333, 0.5009], ["Si", 0.6667, 1.0, 0.5009], ["Si", 0.8333, 0.3333, 0.5009], ["Si", 0.0, 0.6667, 0.5009], ["Si", 0.0, 0.1667, 0.5009], ["C", 0.1667, 0.6667, 0.4867], ["C", 0.3333, 0.0, 0.4867], ["C", 0.1667, 0.1667, 0.4867], ["C", 0.3333, 0.5, 0.4867], ["C", 0.5, 0.8333, 0.4867], ["C", 0.5, 0.3333, 0.4867], ["C", 0.6667, 0.6667, 0.4867], ["C", 0.8333, 0.0, 0.4867], ["C", 0.6667, 0.1667, 0.4867], ["C", 0.8333, 0.5, 0.4867], ["C", 0.0, 0.8333, 0.4867], ["C", 0.0, 0.3333, 0.4867], ["Si", 0.1667, 0.6667, 0.4445], ["Si", 0.3333, 0.0, 0.4445], ["Si", 0.1667, 0.1667, 0.4445], ["Si", 0.3333, 0.5, 0.4445], ["Si", 0.5, 0.8333, 0.4445], ["Si", 0.5, 0.3333, 0.4445], ["Si", 0.6667, 0.6667, 0.4445], ["Si", 0.8333, 0.0, 0.4445], ["Si", 0.6667, 0.1667, 0.4445], ["Si", 0.8333, 0.5, 0.4445], ["Si", 0.0, 0.8333, 0.4445], ["Si", 0.0, 0.3333, 0.4445], ["C", 1.0, 0.5, 0.4305], ["C", 0.1667, 0.8333, 0.4305], ["C", 0.0, 0.0, 0.4305], ["C", 0.1667, 0.3333, 0.4305], ["C", 0.3333, 0.6667, 0.4305], ["C", 0.3333, 0.1667, 0.4305], ["C", 0.5, 0.5, 0.4305], ["C", 0.6667, 0.8333, 0.4305], ["C", 0.5, 1.0, 0.4305], ["C", 0.6667, 0.3333, 0.4305], ["C", 0.8333, 0.6667, 0.4305], ["C", 0.8333, 0.1667, 0.4305], ["Si", 1.0, 0.5, 0.3881], ["Si", 0.1667, 0.8333, 0.3881], ["Si", 0.0, 0.0, 0.3881], ["Si", 0.1667, 0.3333, 0.3881], ["Si", 0.3333, 0.6667, 0.3881], ["Si", 0.3333, 0.1667, 0.3881], ["Si", 0.5, 0.5, 0.3881], ["Si", 0.6667, 0.8333, 0.3881], ["Si", 0.5, 1.0, 0.3881], ["Si", 0.6667, 0.3333, 0.3881], ["Si", 0.8333, 0.6667, 0.3881], ["Si", 0.8333, 0.1667, 0.3881], ["C", 0.1667, 0.6667, 0.374], ["C", 0.3333, 0.0, 0.374], ["C", 0.1667, 0.1667, 0.374], ["C", 0.3333, 0.5, 0.374], ["C", 0.5, 0.8333, 0.374], ["C", 0.5, 0.3333, 0.374], ["C", 0.6667, 0.6667, 0.374], ["C", 0.8333, 0.0, 0.374], ["C", 0.6667, 0.1667, 0.374], ["C", 0.8333, 0.5, 0.374], ["C", 0.0, 0.8333, 0.374], ["C", 0.0, 0.3333, 0.374], ["H", 0.1667, 0.6667, 0.35], ["H", 0.3333, 0.0, 0.35], ["H", 0.1667, 0.1667, 0.35], ["H", 0.3333, 0.5, 0.35], ["H", 0.5, 0.8333, 0.35], ["H", 0.5, 0.3333, 0.35], ["H", 0.6667, 0.6667, 0.35], ["H", 0.8333, 0.0, 0.35], ["H", 0.6667, 0.1667, 0.35], ["H", 0.8333, 0.5, 0.35], ["H", 0.0, 0.8333, 0.35], ["H", 0.0, 0.3333, 0.35], ["Si", 0.9959, 0.4947, 0.9991], ["Si", 0.17, 0.8329, 0.9991], ["Si", 0.0002, 0.9974, 0.9991], ["Si", 0.165, 0.3326, 0.0021], ["Si", 0.3352, 0.661, 0.0008], ["Si", 0.3339, 0.1649, 1.0], ["Si", 0.4995, 0.4969, 0.0003], ["Si", 0.6706, 0.8326, 0.0002], ["Si", 0.501, 0.9945, 0.9994], ["Si", 0.6656, 0.3313, 0.9996], ["Si", 0.8318, 0.6611, 0.9998], ["Si", 0.8321, 0.164, 0.0005], ["C", 0.1665, 0.6635, 0.0128], ["C", 0.3351, 0.9984, 0.0135], ["C", 0.1656, 0.1639, 0.0137], ["C", 0.3338, 0.4967, 0.0152], ["C", 0.5015, 0.8291, 0.0141], ["C", 0.4997, 0.331, 0.0139], ["C", 0.6673, 0.6644, 0.0137], ["C", 0.8358, 0.9994, 0.0141], ["C", 0.6656, 0.1641, 0.0135], ["C", 0.8327, 0.4975, 0.0141], ["C", 0.0005, 0.8305, 0.0127], ["C", 0.9974, 0.3309, 0.0146], ["Si", 0.1663, 0.666, 0.0558], ["Si", 0.3339, 0.9997, 0.056], ["Si", 0.166, 0.1657, 0.0562], ["Si", 0.3337, 0.4996, 0.0569], ["Si", 0.5003, 0.8325, 0.0563], ["Si", 0.4999, 0.3328, 0.0562], ["Si", 0.6666, 0.6661, 0.0562], ["Si", 0.8341, 0.0001, 0.0563], ["Si", 0.6662, 0.1662, 0.056], ["Si", 0.8332, 0.4996, 0.0562], ["Si", 0.0001, 0.8328, 0.0558], ["Si", 0.999, 0.3329, 0.0566], ["C", 0.1667, 0.5, 0.0704], ["C", 0.3333, 0.8333, 0.0704], ["C", 0.1667, 1.0, 0.0704], ["C", 0.3333, 0.3333, 0.0704], ["C", 0.5, 0.6667, 0.0704], ["C", 0.5, 0.1667, 0.0704], ["C", 0.6667, 0.5, 0.0704], ["C", 0.8333, 0.8333, 0.0704], ["C", 0.6667, 1.0, 0.0704], ["C", 0.8333, 0.3333, 0.0704], ["C", 0.0, 0.6667, 0.0704], ["C", 0.0, 0.1667, 0.0704], ["Si", 0.1667, 0.5, 0.1128], ["Si", 0.3333, 0.8333, 0.1128], ["Si", 0.1667, 1.0, 0.1128], ["Si", 0.3333, 0.3333, 0.1128], ["Si", 0.5, 0.6667, 0.1128], ["Si", 0.5, 0.1667, 0.1128], ["Si", 0.6667, 0.5, 0.1128], ["Si", 0.8333, 0.8333, 0.1128], ["Si", 0.6667, 1.0, 0.1128], ["Si", 0.8333, 0.3333, 0.1128], ["Si", 0.0, 0.6667, 0.1128], ["Si", 0.0, 0.1667, 0.1128], ["C", 0.1667, 0.6667, 0.1269], ["C", 0.3333, 0.0, 0.1269], ["C", 0.1667, 0.1667, 0.1269], ["C", 0.3333, 0.5, 0.1269], ["C", 0.5, 0.8333, 0.1269], ["C", 0.5, 0.3333, 0.1269], ["C", 0.6667, 0.6667, 0.1269], ["C", 0.8333, 0.0, 0.1269], ["C", 0.6667, 0.1667, 0.1269], ["C", 0.8333, 0.5, 0.1269], ["C", 0.0, 0.8333, 0.1269], ["C", 0.0, 0.3333, 0.1269], ["Si", 0.1667, 0.6667, 0.1691], ["Si", 0.3333, 0.0, 0.1691], ["Si", 0.1667, 0.1667, 0.1691], ["Si", 0.3333, 0.5, 0.1691], ["Si", 0.5, 0.8333, 0.1691], ["Si", 0.5, 0.3333, 0.1691], ["Si", 0.6667, 0.6667, 0.1691], ["Si", 0.8333, 0.0, 0.1691], ["Si", 0.6667, 0.1667, 0.1691], ["Si", 0.8333, 0.5, 0.1691], ["Si", 0.0, 0.8333, 0.1691], ["Si", 0.0, 0.3333, 0.1691], ["C", 1.0, 0.5, 0.1831], ["C", 0.1667, 0.8333, 0.1831], ["C", 0.0, 0.0, 0.1831], ["C", 0.1667, 0.3333, 0.1831], ["C", 0.3333, 0.6667, 0.1831], ["C", 0.3333, 0.1667, 0.1831], ["C", 0.5, 0.5, 0.1831], ["C", 0.6667, 0.8333, 0.1831], ["C", 0.5, 1.0, 0.1831], ["C", 0.6667, 0.3333, 0.1831], ["C", 0.8333, 0.6667, 0.1831], ["C", 0.8333, 0.1667, 0.1831], ["Si", 1.0, 0.5, 0.2255], ["Si", 0.1667, 0.8333, 0.2255], ["Si", 0.0, 0.0, 0.2255], ["Si", 0.1667, 0.3333, 0.2255], ["Si", 0.3333, 0.6667, 0.2255], ["Si", 0.3333, 0.1667, 0.2255], ["Si", 0.5, 0.5, 0.2255], ["Si", 0.6667, 0.8333, 0.2255], ["Si", 0.5, 1.0, 0.2255], ["Si", 0.6667, 0.3333, 0.2255], ["Si", 0.8333, 0.6667, 0.2255], ["Si", 0.8333, 0.1667, 0.2255], ["C", 0.1667, 0.6667, 0.2396], ["C", 0.3333, 0.0, 0.2396], ["C", 0.1667, 0.1667, 0.2396], ["C", 0.3333, 0.5, 0.2396], ["C", 0.5, 0.8333, 0.2396], ["C", 0.5, 0.3333, 0.2396], ["C", 0.6667, 0.6667, 0.2396], ["C", 0.8333, 0.0, 0.2396], ["C", 0.6667, 0.1667, 0.2396], ["C", 0.8333, 0.5, 0.2396], ["C", 0.0, 0.8333, 0.2396], ["C", 0.0, 0.3333, 0.2396], ["H", 0.1667, 0.6667, 0.2636], ["H", 0.3333, 0.0, 0.2636], ["H", 0.1667, 0.1667, 0.2636], ["H", 0.3333, 0.5, 0.2636], ["H", 0.5, 0.8333, 0.2636], ["H", 0.5, 0.3333, 0.2636], ["H", 0.6667, 0.6667, 0.2636], ["H", 0.8333, 0.0, 0.2636], ["H", 0.6667, 0.1667, 0.2636], ["H", 0.8333, 0.5, 0.2636], ["H", 0.0, 0.8333, 0.2636], ["H", 0.0, 0.3333, 0.2636], ["O", 0.0978, 0.7014, 0.9047], ["O", 0.8802, 0.1246, 0.9059], ["O", 0.828, 0.1634, 0.6495], ["Zr", 0.7953, 0.4677, 0.9307], ["O", 0.7408, 0.6296, 0.7705], ["O", 0.545, 0.2523, 0.7178], ["O", 0.6702, 0.3416, 0.9633], ["Zr", 0.5127, 0.0525, 0.7309], ["N", 0.3633, 0.9028, 0.7021], ["O", 0.4504, 0.837, 0.9126], ["O", 0.9099, 0.397, 0.9087], ["O", 0.0494, 0.4898, 0.8022], ["Zr", 0.7891, 0.7169, 0.8194], ["O", 0.5928, 0.6595, 0.8449], ["O", 0.1833, 0.8383, 0.9621], ["O", 0.0761, 0.5971, 0.7024], ["O", 0.0023, 0.4959, 0.6503], ["N", 0.3247, 0.6969, 0.653], ["O", 0.9212, 0.9662, 0.7548], ["Zr", 0.1263, 0.0048, 0.6775], ["O", 0.0005, 0.9892, 0.9612], ["Zr", 0.9933, 0.2974, 0.9334], ["Zr", 0.5221, 0.761, 0.8737], ["O", 0.7862, 0.5536, 0.719], ["O", 0.2514, 0.1942, 0.703], ["Zr", 0.2095, 0.0765, 0.8512], ["Si", 0.0959, 0.6583, 0.7954], ["O", 0.8998, 0.7929, 0.8561], ["O", 0.62, 0.3812, 0.898], ["Si", 0.9912, 0.7493, 0.8811], ["Zr", 0.5733, 0.1159, 0.8111], ["O", 0.2962, 0.9868, 0.7541], ["Zr", 0.5541, 0.4684, 0.8654], ["O", 0.6331, 0.1399, 0.9122], ["Zr", 0.8236, 0.7697, 0.7346], ["O", 0.696, 0.4976, 0.8303], ["Zr", 0.8602, 0.1669, 0.6921], ["O", 0.9555, 0.6668, 0.8055], ["Zr", 0.3411, 0.4677, 0.9341], ["O", 0.7698, 0.8834, 0.8057], ["O", 0.8407, 0.3409, 0.7086], ["O", 0.1883, 0.5185, 0.9173], ["Zr", 0.7637, 0.0067, 0.7751], ["O", 0.5055, 0.9752, 0.9634], ["Zr", 0.8527, 0.4339, 0.8254], ["O", 0.0455, 0.1107, 0.8522], ["Zr", 0.4494, 0.3212, 0.6862], ["O", 0.2448, 0.7845, 0.8087], ["O", 0.3375, 0.1758, 0.6512], ["Zr", 0.17, 0.7956, 0.7254], ["O", 0.1015, 0.6463, 0.7592], ["O", 0.8323, 0.1605, 0.9631], ["O", 0.614, 0.7625, 0.7464], ["Si", 0.3065, 0.1131, 0.7771], ["O", 0.6918, 0.0493, 0.7189], ["O", 0.1898, 0.2632, 0.9165], ["O", 0.6919, 0.8284, 0.9082], ["Zr", 0.1977, 0.5183, 0.6807], ["Zr", 0.96, 0.4082, 0.7514], ["Si", 0.2873, 0.8334, 0.8442], ["O", 0.944, 0.2159, 0.7616], ["O", 0.4979, 0.4741, 0.7251], ["Zr", 0.8376, 0.8113, 0.9322], ["O", 0.4565, 0.5456, 0.8959], ["O", 0.9578, 0.5871, 0.8605], ["O", 0.6593, 0.9623, 0.862], ["O", 0.3654, 0.6124, 0.7109], ["Zr", 0.6455, 0.4229, 0.7546], ["N", 0.7816, 0.3686, 0.7746], ["Zr", 0.0991, 0.5316, 0.8768], ["O", 0.4891, 0.9931, 0.649], ["Zr", 0.0853, 0.1699, 0.7366], ["O", 0.49, 0.4946, 0.9637], ["O", 0.2198, 0.0477, 0.8078], ["O", 0.6685, 0.8168, 0.648], ["O", 0.3149, 0.0834, 0.8969], ["O", 0.6732, 0.2585, 0.8455], ["Si", 0.3419, 0.8607, 0.6648], ["O", 0.8355, 0.6507, 0.9048], ["O", 0.1605, 0.3432, 0.9657], ["O", 0.9933, 0.9951, 0.6473], ["Si", 0.5183, 0.6384, 0.7221], ["O", 0.324, 0.1624, 0.9635], ["Zr", 0.8682, 0.1234, 0.8575], ["O", 0.1547, 0.8564, 0.8591], ["O", 0.2501, 0.2147, 0.7633], ["O", 0.4843, 0.217, 0.7824], ["O", 0.3989, 0.2746, 0.8537], ["O", 0.3347, 0.6455, 0.9636], ["Zr", 0.6549, 0.9865, 0.9315], ["O", 0.5632, 0.0003, 0.7726], ["O", 0.8262, 0.653, 0.9624], ["N", 0.1871, 0.8633, 0.6529], ["Zr", 0.8614, 0.5006, 0.6821], ["O", 0.7766, 0.1323, 0.8123], ["N", 0.3017, 0.697, 0.8605], ["Zr", 0.2614, 0.7449, 0.934], ["O", 0.6794, 0.3573, 0.6542], ["O", 0.1712, 0.359, 0.6516], ["Si", 0.6602, 0.6727, 0.6621], ["O", 0.6661, 0.7085, 0.6977], ["O", 0.9649, 0.3442, 0.8534], ["Zr", 0.1869, 0.082, 0.9299], ["O", 0.0762, 0.3384, 0.7136], ["N", 0.0268, 0.8489, 0.7121], ["O", 0.6937, 0.8463, 0.9637], ["N", 0.5133, 0.5087, 0.6548], ["O", 0.9647, 0.0605, 0.6999], ["N", 0.4248, 0.0081, 0.844], ["Zr", 0.5241, 0.164, 0.8813], ["O", 0.8108, 0.6657, 0.6518], ["O", 0.0273, 0.9028, 0.9058], ["O", 0.9801, 0.4793, 0.9623]]}, "definitions": "The barrier for holes is the channel's valence edge less the insulator's, and that for electrons is the insulator's conduction edge less the channel's. By our own rule, the glass's valence edge passes over one filled level for every 20 anions, which in oxides usually puts it 0.2 to 0.7 eV under the highest, and with nitrogen can put it further. Its conduction edge passes over up to as many empty levels that are spread over fewer than ten atoms.", "run_times": ["r²SCAN and HSE06 on the channel's crystal (8 atoms): 8 s on 16 vCPUs (Intel Xeon).", "melt, quench and vibrations of the glass with PET-MAD, 6 runs (102 atoms): 1,343 to 1,429 s each on 4 vCPUs (AMD EPYC).", "r²SCAN relaxation of the glass in the DFT code, 6 runs (102 atoms): 193 to 798 s each on 16 vCPUs (AMD EPYC, Intel Xeon).", "levels of the glass in the DFT code, once with HSE06 and twice with dielectric-dependent PBE0, 6 runs (102 atoms): 221 to 523 s each on 16 vCPUs (AMD EPYC, Intel Xeon).", "melt and quench of the insulator on the channel with PET-MAD, 10 runs (281 atoms): 931 to 1,054 s each on 16 vCPUs (AMD EPYC, Intel Xeon).", "r²SCAN relaxation of the stack in the DFT code, 10 runs (377 atoms): 190 to 599 s each on 16 vCPUs (Intel Xeon)."]}